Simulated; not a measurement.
{"formula": "ScSe2", "space_group": "P-1", "property": "electronic permittivity and Born charges", "method": {"name": "HSE06 perturbation theory, with the ions held, on the structure from r²SCAN+rVV10", "program": "dft", "known_error": "In our tests of HSE06 on 19 crystals without moments, the electronic permittivity was typically 2% from the measured one, and at worst 35% too low."}, "notes": ["The indices and the reflectance, at normal incidence, hold well below the gap and above the vibrations, and the polarisability is by Clausius and Mossotti's relation. A single permittivity is a mean over directions, and the single index and the reflectance follow from the mean electronic permittivity. The principal indices are listed lowest first, and the birefringence is their spread.", "Tensors have x along a and y in the plane of a and b, and a Born tensor is that of the atom at its site's listed position, with a row for each direction of the field. An element's sites are numbered in the structure's order.", "The structure's stability wasn't tested in HSE06.", "The remaining notes are on the crystal's structure and ground state.", "The gap in r²SCAN+rVV10 is typically 20 to 30% too narrow, by our tests."], "caution": "Some of these results are doubtful; see the notes after them.", "values": {"electronic_permittivity": 7.84, "refractive_index": 2.8, "principal_refractive_indices": [2.513, 2.664, 3.179], "birefringence": 0.666, "reflectance_below_the_gap": 0.224, "electronic_polarisability_Å3_per_formula_unit": 12.6, "electronic_permittivity_tensor": [[7.32, 1.17, -0.7], [1.17, 7.89, -1.37], [-0.7, -1.37, 8.32]], "born_charges_e": [{"site": "Sc", "mean": 3.4, "tensor": [[4.09, 0.06, 0.34], [0.14, 2.07, 0.7], [0.32, 0.8, 4.05]]}, {"site": "Se1", "mean": -2.49, "tensor": [[-2.46, -0.44, 0.22], [-0.29, -2.27, 0.48], [0.23, 0.49, -2.74]]}, {"site": "Se2", "mean": -0.91, "tensor": [[-1.63, 0.37, -0.56], [0.15, 0.2, -1.18], [-0.55, -1.29, -1.31]]}]}, "structure": {"cell": {"a": 3.852, "b": 5.966, "c": 7.122, "alpha": 69.81, "beta": 82.59, "gamma": 81.03}, "sites": [["Sc", "2i", 0.1973, 0.4657, 0.2272], ["Se", "2i", 0.2119, 0.7845, 0.8686], ["Se", "2i", 0.4061, 0.3044, 0.614]], "relaxed_in": "r²SCAN+rVV10", "starting_structure": "a calculated one from the Alexandria database"}, "ground_state": {"method": "r²SCAN+rVV10", "program": "dft", "energy_above_hull_meV_per_atom": 107, "magnetic_order": "none"}, "notes_on_the_results": {"notes": ["Light that passes straight through the layers has indices of 2.658 and 2.700, which differ by 0.042.", "Where the gap without exact exchange is narrow or closed, as it is here, HSE06's electronic permittivity can be far off.", "The remaining notes are on the crystal's structure and ground state.", "Another structure of this formula, one from Alexandria in space group C2/m, lies 53 meV per atom below the crystal."]}, "run_times": {"this_property": ["HSE06 single point (6 atoms, 36 k-points): 19 s on 16 vCPUs (Intel Xeon).", "HSE06 DFPT permittivity and Born charges with their ground state (6 atoms, 36 k-points, further k-points of its own for the field's response): 4.7 min on 16 vCPUs (Intel Xeon).", "Together these used 80 vCPU-minutes."]}}